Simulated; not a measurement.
{"material": "P6/mmm YSi₂(11-20) on R-3m Pt₂Te₃(0001)", "family": "joints between two conductors", "design": {"substrate": "Pt2Te3", "film": "YSi2 P6/mmm", "fit": 1}, "method": "One abrupt interface between two stoichiometric slabs in vacuum, at 0 K, with the film strained to the substrate. Indices are on the axes of each space group's standard setting. Each crystal was relaxed beforehand in r²SCAN+rVV10 in VASP. The learned potential PET-MAD ranked its faces and endings, and with D3 chose the arrangement, and but for magnetic metals and some other magnets set the film's thinning and inner displacements and each slab's far face, which DFT holds as they are. r²SCAN+rVV10 in our DFT code (PAW, 480 eV, dipole correction) relaxed up to 6 Å on each side of the interface, and the same atoms of each slab alone, for up to three pairs of endings. The values are those of the pair with the highest work of separation less the cost of its two cuts, which is the potential's less what the bare slabs gain in DFT.", "check_against_measurements": {"summary": "The works were compared with published values for 30 pairs. The 6 pairs of solid elements, whose values rest on estimated surface energies, were 0.27 J/m² off (root mean square), but the 24 of a metal on a carbide, nitride or boride, mostly measured as liquid drops and then raised by 28% (the median by which the solid metals' calculated surface energies exceed their liquids' measured surface tensions), were 1.3 J/m² too high on average, and their differences hardly beat predicting none (1.15 against 1.26 J/m²). The work functions of 41 faces, nearly all of elements, were 0.31 eV off, and 0.11 eV too low on average. Works between other compounds, and the distance, are unchecked. About a fifth of the library was added after this comparison: most of its magnets, ordered alloys and semimetals, every crystal of over 24 atoms, and those with Pr, Nd or a noble gas.", "properties": {"work of separation": {"bar": "missed, with an error in a change of 1.18 J/m², against a bar of 0.45 and 1.44 for predicting no change", "least_change_taken_as_resolved": "1.45 J/m²"}, "contact potential": {"bar": "missed, with an error in a change of 0.41 eV, against a bar of 0.30 and 0.82 for predicting no change", "least_change_taken_as_resolved": "0.45 eV"}}}, "warnings": ["Nothing tests how far the two crystals would react in time, or whether this interface could be grown. Other faces, endings or oxygen contents can give very different values."], "substrate": {"formula": "Pt2Te3", "space_group": "R-3m", "lattice_lengths_A": [4.014, 4.014, 51.778], "face": "(0001)", "cells_in_the_ending": 1, "outer_planes_before_relaxing": "Te, Pt at 1.4 Å, Te at 2.7 Å", "on_the_relaxed_bare_face": "each element's outermost atom lies at a depth of 0.0 Å for Te and 1.4 Å for Pt", "bare_work_function_eV": 4.69}, "film": {"formula": "YSi2", "space_group": "P6/mmm", "lattice_lengths_A": [4.067, 4.067, 3.975], "face": "(11-20)", "cells_in_the_ending": 1, "outer_planes_before_relaxing": "YSi₂, YSi₂ at 2.0 Å", "on_the_relaxed_bare_face": "each element's outermost atom lies at a depth of 0.0 Å for Si and 0.3 Å for Y", "note": "The lattice lengths are the unstrained crystal's, and the bare levels the strained film's.", "bare_work_function_eV": 3.8}, "fit": "1 cell of YSi₂(11-20) on 2 of Pt₂Te₃(0001), with [0001] along [1-210], in 27.9 Å² and 38 atoms; the film is strained by +1.0% and −1.3% in the plane and +0.8% along its normal", "values": {"work_of_separation_J_per_m2": 0.76, "shortest_distance_across_A": 3.07, "contact_potential_eV": -0.89}, "standard_errors": {}, "definitions": {"work_of_separation_J_per_m2": "The energy to part the interface into two relaxed slabs, with the film still strained.", "shortest_distance_across_A": "The shortest distance between an atom of the substrate and one of the film.", "contact_potential_eV": "The film's work function less the substrate's, on the bare faces that join."}, "search": ["the learned potential PET-MAD, with D3's dispersion, relaxed 32 placings, and has a work of separation of 0.89 J/m² for this one", "Pt₂Te₃ ends, before relaxing and in one cell of its face, in Te, Pt at 1.4 Å, Te at 2.7 Å", "YSi₂ ends, before relaxing and in one cell of its face, in YSi₂, YSi₂ at 2.0 Å"], "other_endings": [], "bonding": "shortest distance across 3.07 Å (Si–Te, the film's atom first); contacts within 1.17 times their covalent radii and 0.7 Å of both atoms' shortest: Y–Te 3.6 per nm² at 3.14 Å", "structure": {"cell_A": [[4.014, 0.0, 0.0], [0.0, 6.952, 0.0], [0.0, 0.0, 40.96]], "symbols": "Te Pt Te Te Pt Pt Te Te Pt Te Te Pt Te Te Pt Pt Te Te Pt Te Y Si Si Y Si Si Y Si Si Y Si Si Y Si Si Y Si Si", "substrate_atoms": 20, "positions_from_the_learned_potential_A": [[4.0, 2.31, 6.56], [2.0, 1.15, 7.95], [4.0, 6.95, 9.33], [0.0, 2.32, 12.02], [2.01, 1.16, 13.23], [2.01, 3.48, 14.7], [4.01, 2.32, 15.9], [2.0, 1.16, 18.56], [4.01, 6.95, 19.93], [4.01, 2.31, 21.33], [2.0, 5.79, 6.56], [4.0, 4.63, 7.95], [2.0, 3.47, 9.33], [2.01, 5.79, 12.02], [0.0, 4.63, 13.23], [4.01, 6.95, 14.7], [2.01, 5.79, 15.9], [4.01, 4.62, 18.55], [2.0, 3.47, 19.96], [2.0, 5.8, 21.32], [1.98, 2.39, 34.12], [3.99, 4.65, 34.4], [3.99, 0.13, 34.4], [1.98, 5.86, 32.34], [3.99, 1.2, 32.31], [3.99, 3.58, 32.31], [1.98, 2.39, 30.26], [4.0, 4.71, 30.28], [3.99, 0.07, 30.28], [1.98, 5.87, 28.28], [4.0, 1.24, 28.27], [3.99, 3.56, 28.25], [1.98, 2.41, 26.16], [3.99, 4.71, 26.23], [3.99, 0.12, 26.23], [1.98, 5.9, 24.36], [3.99, 1.21, 24.1], [3.99, 3.63, 24.11]], "relaxed_positions_A": [[4.0, 2.31, 6.56], [2.0, 1.15, 7.95], [4.0, 6.95, 9.33], [0.0, 2.32, 12.02], [2.01, 1.16, 13.23], [2.01, 3.48, 14.7], [4.01, 2.32, 15.9], [2.0, 1.12, 18.53], [4.01, 6.91, 19.9], [4.01, 2.26, 21.28], [2.0, 5.79, 6.56], [4.0, 4.63, 7.95], [2.0, 3.47, 9.33], [2.01, 5.79, 12.02], [0.0, 4.63, 13.23], [4.01, 6.95, 14.7], [2.01, 5.79, 15.9], [4.01, 4.58, 18.51], [2.0, 3.43, 19.91], [2.0, 5.75, 21.29], [1.98, 2.38, 34.16], [3.99, 4.64, 34.44], [3.99, 0.11, 34.44], [1.98, 5.85, 32.38], [3.99, 1.18, 32.35], [3.99, 3.56, 32.35], [1.98, 2.37, 30.3], [4.0, 4.69, 30.32], [3.99, 0.05, 30.32], [1.99, 5.85, 28.35], [3.99, 1.23, 28.32], [3.99, 3.53, 28.31], [1.99, 2.41, 26.26], [3.99, 4.72, 26.3], [3.99, 0.12, 26.27], [1.99, 5.89, 24.43], [3.99, 1.23, 24.17], [3.99, 3.62, 24.2]], "largest_force_eV_per_A": 0.023}, "run_times": ["structure search with the learned potential PET-MAD and D3 (38 atoms): 89 s on 16 vCPUs (AMD EPYC).", "r²SCAN+rVV10 relaxation of a slab in our DFT code, 3 runs (18 to 38 atoms): 25 to 110 s each on 16 vCPUs (Intel Xeon).", "r²SCAN+rVV10 single point of a slab in our DFT code, 3 runs (18 to 38 atoms): 35 to 72 s each on 16 vCPUs (Intel Xeon)."]}